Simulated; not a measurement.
{"formula": "K3GdF6", "space_group": "P2_1/c", "property": "relaxed structure and ground state", "method": {"name": "revPBE", "program": "dft", "in_general": "The crystal is relaxed with density functional theory in a plane-wave PAW code, using revPBE, a GGA functional, with spin. DFT starts from a learned potential's guess (PET-MAD or PET-OMat) where that lies near the starting structure, and from the starting structure too where the guess goes far. A few collinear magnetic orders are tried wherever a moment survives, and the relaxation keeps the starting symmetry unless such an order lowers it. All this is at 0 K, for perfectly ordered crystals, without zero-point energy, spin–orbit coupling, a Hubbard U or long-range dispersion forces."}, "caution": "Some of these results are doubtful; see the notes after them.", "values": {"volume_Å3_per_atom": 21.28, "density_g_per_cm3": 3.03, "formation_energy_eV_per_atom": -3.217, "band_gap_eV": 4.55, "least_direct_gap_eV": 5.2, "magnetic_order": "ferromagnetic", "net_spin_moment_μB_per_formula_unit": 7.0, "largest_atomic_spin_moment_μB": 6.79}, "structure": {"cell": {"a": 6.587, "b": 6.805, "c": 11.5, "beta": 124.35}, "sites": [["K", "2a", 0, 0, 0], ["K", "4e", 0.2277, 0.0454, 0.7409], ["Gd", "2d", 0.5, 0, 0.5], ["F", "4e", 0.1727, 0.1752, 0.4533], ["F", "4e", 0.2563, 0.7311, 0.424], ["F", "4e", 0.3937, 0.0657, 0.2798]], "relaxed_in": "revPBE", "starting_structure": "a calculated one from the Materials Project", "before_relaxation": {"space_group": "P2_1/c", "cell": {"a": 6.321, "b": 6.611, "c": 10.834, "beta": 124}, "sites": [["K", "2a", 0, 0, 0], ["K", "4e", 0.2217, 0.0571, 0.7424], ["Gd", "2d", 0.5, 0, 0.5], ["F", "4e", 0.1635, 0.1791, 0.448], ["F", "4e", 0.2471, 0.7288, 0.4207], ["F", "4e", 0.3966, 0.0674, 0.2717]]}}, "notes_on_the_results": {"notes": ["Relaxed K₃GdF₆: space group P2_1/c, 20 atoms in the primitive cell, 21.28 Å³ per atom, 3.03 g/cm³", "Neighbours: K1 has 6 F (2 at 2.68, 2 at 2.78 and 2 at 2.80 Å) [KF₆ octahedron, angles 83 to 97°]. K2 has 7 F at 2.74 to 3.27 Å [1 more F at 3.64 Å]. Gd has 6 F (2 at 2.25 and 4 at 2.26 Å) [GdF₆ octahedron]. F1 has 1 Gd at 2.25 Å and 4 K (2 at 2.68 to 2.75 and 2 at 3.24 to 3.27 Å). F2 has 1 Gd at 2.26 Å and 3 K (1 at 2.75, 1 at 2.78 and 1 at 3.04 Å). F3 has 1 Gd at 2.26 Å and 3 K (1 at 2.74 and 2 at 2.80 Å). The shortest K–K distance is 3.85 Å and K–Gd 3.95 Å.", "Formation energy: −3.217 eV per atom, from bcc K (space group Im-3m), ferromagnetic hcp Gd (space group P6_3/mmc) and F₂ molecules.", "Magnetism: undecided, since the lowest states are too close to rank with confidence. One has opposed spins and no net moment, and the results here are for another, which is ferromagnetic, with a net moment of 7.00 μB per formula unit (μ₀M = 0.383 T). The moments within atomic spheres, whose radii are about 0.4 of each atom's shortest bond and so grow with it, are Gd 6.79 μB.", "This is the lowest state found from eight collinear starts. With the full k-points, and relaxed only where that promised a gain, the best other state, in which the share of Gd–Gd pairs that are opposed is none at 6.59 Å, half at 6.68 Å and none at 6.81 Å, lies within 0.1 meV per Gd of it.", "Band gap (revPBE): 4.55 eV, from the top of the valence bands at Γ in the majority spin to the bottom of the conduction bands at the zone-boundary point k = (0.5, 0, 0) in the other. The least direct gap within one spin is 5.20 eV, at the zone-boundary point k = (0.5, 0, 0). Here k is in the reciprocal axes of the conventional cell."]}, "run_times": {"this_calculation": ["revPBE single point, 7 runs (spin-polarised): from 30 s (20 atoms, 18 k-points, light settings) to 60 s (40 atoms, 9 k-points, light settings) on 4 vCPUs (Intel Xeon), summing to 4.7 min.", "revPBE single point, 9 runs (spin-polarised): from 8 s (40 atoms, 12 k-points, light settings) to 57 s (40 atoms, 50 k-points) on 16 vCPUs, summing to 2.7 min.", "revPBE relaxation (20 atoms, 24 k-points, spin-polarised, 7 steps): 10 s on 16 vCPUs (AMD EPYC).", "revPBE single point with band energies, 2 runs (20 atoms, 100 k-points, spin-polarised): 16 s (bands at 81 k-points) and 24 s (bands at 27 k-points) on 16 vCPUs.", "Together these used 76 vCPU-minutes."]}}